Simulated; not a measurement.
{"formula": "In4As3P", "space_group": "P-43m", "property": "phonon-limited carrier mobility", "of": {"carriers": "holes"}, "method": {"name": "An attempt at the Boltzmann equation with all phonons and electron–phonon matrix elements in PBEsol at the structure given", "program": "ABINIT 10.8.3"}, "caution": "Some of these results are doubtful; see the notes after them.", "structure": {"cell": {"a": 6.032}, "sites": [["In", "4e", 0.246, 0.246, 0.246], ["As", "3c", 0, 0.5, 0.5], ["P", "1a", 0, 0, 0]], "relaxed_in": "r²SCAN+rVV10", "starting_structure": "an ordered model of a disordered alloy, made by putting other elements into a structure from the Materials Project or the Crystallography Open Database and relaxing it with the learned potential PET-OMat"}, "values": {"drift_mobility_300K_cm2_per_V_s": null}, "ground_state": {"method": "r²SCAN+rVV10", "program": "our DFT code", "energy_above_hull_meV_per_atom": 3, "magnetic_order": "none"}, "notes_on_the_results": {"notes": ["No value is given, since we calculate the scattering in PBEsol, in which this crystal's valence and conduction bands overlap or lie under 0.1 eV apart, or else meet once spin–orbit coupling is added.", "The remaining notes are on the crystal's structure and ground state.", "In r²SCAN+rVV10, a gap as narrow as this crystal's is often half the real one, or less."], "on_the_method": {"known_error": "It leaves out defects, dopants, polarons and two-phonon scattering, and our tests, in which ten mobilities came out 0.7 to 3.2 times those measured, had no run that failed a check, as this one did."}}, "run_times": {"this_property": ["ABINIT, PBEsol search for band valleys with its ground state (8 atoms): 1.9 min on 32 vCPUs (AMD EPYC)."]}}